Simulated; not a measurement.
{"material": "amorphous SiO₂/largely crystalline HfO₂ with an oxide layer of Sm, at 3.6×10¹⁴ cations/cm²", "family": "thinner and thicker dipole layers between amorphous silica and largely crystalline hafnia", "design": {"dopant": "Sm", "codopant": null, "share": 50, "cations": 4}, "added_cations_1e14_per_cm2": {"Sm": 3.63}, "method": "Learned potentials made this structure. NEP89 quenched the two films, and PET-MAD relaxed them, and then, with every mass set to 25 u, melted the middle of the stack at 5000 K, held it at 3200 K for 4.5 ps, cooled it to 1400 K in 9 ps and then to 100 K, and relaxed it. r²SCAN in our DFT code at 500 eV (PAW, Γ point, dipole correction) then relaxed it for up to 12 steps, towards 0.12 eV/Å. Atoms tagged 0 stayed where the potentials put them, and those tagged 2 moved as one body. The undoped stacks' and crystalline oxides' values were calculated beforehand in our DFT code, with the same PAW files. A threshold shift is the vacuum step of a blank, which is the same stack with a layer of HfO₂, less this stack's. The learned potential is poor for open 4f shells, so it melted Y in place of Sm, and only the DFT relaxation tells the two apart. There Sm is trivalent, with its 4f electrons held in the core, so their levels are left out of the gap. The blank's layer has as many cations as this one. What HSE06 adds to the blank is taken from a blank with eight. No cell was tested for whether bonds still join the silica to the hafnia.", "check_against_measurements": "At this dose the method failed its check. With La, Al and Y, mean shifts from the blank were 0.165 V off, where predicting no shift gives 0.166, though the three came out in the measured order. From the stack with no layer, which wasn't the check's zero, they were 0.05 V off. The measured values were interpolated or scaled from other doses, and the other elements and quantities are unchecked at this one. No measured shift was compared for Sm.", "limits": "There is no silicon channel, gate metal or fixed charge, and the layer was put at the interface by hand. The potentials have no explicit long-range electrostatics. PET-MAD's energies favour large dipoles more than r²SCAN's do, so it probably exaggerates differences between layers. The slab's free faces can set its gap. The melt's height is fixed by an assumed volume for each oxide, which the added thickness mostly repeats.", "note": "This is one small glass. Its step scatters from glass to glass by 0.6 to 1.2 V, depending on the layer, so only the mean of many is a prediction. A state's shares are as our DFT code divides it among the atoms, and another division would give other shares.", "caution": "Some of these results are doubtful; see the notes after them.", "zero_of_the_shifts": "The blank only adds HfO₂ to HfO₂, which should shift nothing, yet its vacuum step lies 0.21 ± 0.05 V from that of the stack with no layer, for an unknown cause. So the zero of these shifts is unsure by about that much, and those from the blank were mostly more negative than the measured ones.", "threshold_shift_of_all_cells_V": {"mean": -0.344, "standard_error": 0.074, "cells": 128, "mean_from_the_stack_with_no_layer": -0.13}, "r2SCAN": {"vacuum_step_hafnia_less_silica_eV": -2.401, "slab_gap_eV": 3.861, "highest_filled_state_shares": {"O": 0.95, "Si": 0.03, "Hf": 0.0, "Sm": 0.02}, "lowest_empty_state_shares": {"O": 0.39, "Si": 0.0, "Hf": 0.6, "Sm": 0.0}, "threshold_shift_V": 0.155, "largest_force_left_eV_per_angstrom": 0.062, "dopants": {"Sm": {"effective_coordination_number": 6.1, "oxygen_bond_angstrom": 2.339, "share_of_its_oxygens_on_Si": 0.24, "share_of_its_oxygens_on_Hf": 0.86}}, "Si_O_Si_bridges": 43, "oxygens_on_one_Si": 10, "O_O_bonds": 0}, "structure_from_the_learned_potentials": {"cell_angstrom": [10.5, 10.5, 28.0], "elements": "O O O O Si Si O Si Si Si Si O O Si O O O O Si O O O Si O O O Si Si O Si Si Si Si O O O O Si O O O Si O Si O O O O Si O O O O O O Si Si O Si O O O O O Si O O O O Si O O Hf O O O O O O O O O O O O O O Hf O Hf O Hf O O Hf O O O O O Hf Hf O Hf O O O O O Hf O Hf Hf Hf O Hf O Hf O Hf O O O O O O Hf Hf Hf O Hf O O O Hf Hf Hf O O O O Hf Hf O O Sm Sm Sm Sm O O O O O", "tags": "1110011010111111010010010010010001010111011110111000001101001110101001011121111211222112221122121211212122222221122212121212111222121121211211121111111111", "positions_angstrom": [[1.187, 4.375, 11.192], [4.696, 7.378, 16.408], [3.073, 9.128, 15.305], [1.158, 9.436, 7.27], [10.282, 9.322, 8.076], [6.99, 5.475, 12.255], [3.426, 0.111, 12.911], [3.871, 9.848, 6.584], [0.545, 1.304, 13.905], [7.702, 5.45, 6.536], [3.952, 0.192, 9.522], [4.448, 6.894, 11.033], [0.946, 6.787, 10.1], [0.228, 3.803, 12.361], [5.564, 5.479, 12.997], [9.446, 1.379, 14.135], [6.388, 6.367, 6.337], [1.318, 0.978, 15.282], [8.786, 3.986, 8.929], [4.925, 8.612, 6.414], [10.213, 4.609, 9.208], [4.45, 1.598, 8.906], [5.206, 7.167, 7.098], [9.794, 8.025, 11.766], [5.641, 7.363, 8.662], [8.546, 9.056, 5.496], [4.273, 6.374, 12.568], [4.771, 2.083, 7.393], [7.656, 3.997, 5.802], [1.082, 5.215, 9.799], [1.164, 9.407, 5.658], [3.706, 4.853, 7.993], [9.131, 0.048, 5.9], [4.801, 4.954, 9.191], [3.899, 6.18, 7.057], [7.826, 3.431, 10.047], [9.299, 10.493, 7.529], [8.052, 2.782, 11.481], [7.353, 9.084, 11.464], [3.038, 5.376, 12.747], [9.624, 7.906, 7.616], [0.542, 8.2, 10.784], [4.261, 7.561, 13.673], [8.364, 8.244, 12.47], [5.243, 10.277, 10.487], [0.422, 7.996, 5.25], [2.642, 0.38, 10.443], [6.775, 5.833, 10.671], [5.444, 6.288, 9.878], [3.931, 3.467, 7.161], [6.352, 2.299, 7.26], [4.395, 0.877, 6.35], [0.125, 0.099, 5.193], [2.744, 9.601, 5.4], [7.498, 3.938, 12.491], [2.234, 10.299, 11.929], [9.46, 7.758, 5.98], [1.829, 8.741, 11.601], [7.792, 2.586, 6.607], [8.871, 6.288, 5.76], [9.656, 2.781, 11.729], [7.435, 1.295, 11.37], [10.228, 4.913, 13.428], [8.246, 1.367, 5.617], [6.462, 10.454, 11.56], [8.867, 2.793, 7.818], [0.862, 0.418, 12.582], [2.251, 5.004, 8.692], [7.91, 5.144, 8.142], [3.618, 7.63, 15.17], [3.472, 9.816, 8.172], [0.074, 9.281, 9.65], [1.833, 5.772, 17.254], [1.175, 2.858, 13.365], [1.454, 9.479, 22.804], [9.038, 3.684, 16.746], [2.582, 6.325, 15.277], [6.199, 1.165, 18.074], [6.177, 4.005, 17.587], [6.696, 5.981, 22.807], [5.461, 6.248, 18.706], [10.223, 6.291, 17.051], [1.768, 7.729, 20.988], [9.511, 9.484, 22.755], [9.508, 5.988, 22.762], [6.716, 2.014, 15.217], [3.003, 9.588, 19.138], [5.548, 0.732, 22.376], [4.298, 4.239, 20.794], [8.14, 5.985, 21.285], [5.398, 9.262, 18.548], [4.039, 7.725, 18.588], [4.298, 0.732, 20.789], [7.024, 4.234, 20.991], [2.531, 4.307, 14.32], [7.023, 0.733, 20.991], [2.283, 7.699, 17.524], [4.254, 5.991, 22.752], [8.53, 5.893, 19.14], [0.978, 4.204, 18.365], [5.552, 4.233, 22.379], [4.365, 0.638, 18.712], [7.022, 7.733, 20.994], [4.525, 4.432, 18.713], [1.771, 0.732, 20.987], [9.55, 0.733, 20.801], [9.51, 2.483, 22.756], [6.697, 9.483, 22.807], [1.769, 4.235, 20.982], [2.886, 9.481, 21.271], [4.255, 9.484, 22.744], [9.667, 0.578, 18.635], [7.72, 0.348, 14.46], [0.306, 0.731, 22.382], [9.55, 4.235, 20.802], [5.548, 7.732, 22.38], [0.872, 1.217, 18.062], [0.306, 4.232, 22.383], [7.873, 6.721, 12.773], [0.304, 7.73, 22.386], [7.793, 5.52, 15.213], [1.452, 5.978, 22.805], [8.272, 9.494, 19.184], [1.453, 2.485, 22.798], [1.106, 4.289, 15.762], [3.51, 2.524, 19.05], [7.32, 2.482, 16.97], [2.889, 5.983, 21.274], [8.138, 9.483, 21.283], [4.256, 2.484, 22.743], [9.586, 4.234, 18.654], [6.697, 2.483, 22.803], [2.981, 5.916, 19.157], [10.482, 9.227, 18.034], [8.14, 2.483, 21.282], [9.283, 7.715, 18.499], [2.887, 2.484, 21.269], [3.531, 0.769, 16.926], [8.62, 2.454, 19.046], [9.551, 7.73, 20.801], [3.534, 2.791, 14.898], [9.621, 5.1, 15.37], [6.956, 9.723, 17.445], [4.298, 7.731, 20.791], [6.135, 0.219, 13.14], [1.787, 9.825, 16.937], [2.168, 2.576, 16.95], [4.358, 0.606, 14.695], [6.472, 6.146, 16.71], [7.794, 7.866, 17.216], [6.281, 9.923, 15.64], [8.478, 9.099, 13.827], [8.494, 0.608, 16.918], [3.432, 4.49, 17.062]]}, "structure_after_r2SCAN": {"cell_angstrom": [10.5, 10.5, 28.0], "elements": "O O O O Si Si O Si Si Si Si O O Si O O O O Si O O O Si O O O Si Si O Si Si Si Si O O O O Si O O O Si O Si O O O O Si O O O O O O Si Si O Si O O O O O Si O O O O Si O O Hf O O O O O O O O O O O O O O Hf O Hf O Hf O O Hf O O O O O Hf Hf O Hf O O O O O Hf O Hf Hf Hf O Hf O Hf O Hf O O O O O O Hf Hf Hf O Hf O O O Hf Hf Hf O O O O Hf Hf O O Sm Sm Sm Sm O O O O O", "tags": "1110011010111111010010010010010001010111011110111000001101001110101001011121111211222112221122121211212122222221122212121212111222121121211211121111111111", "positions_angstrom": [[1.19, 4.34, 11.199], [4.593, 7.218, 16.463], [2.958, 8.908, 15.283], [1.158, 9.436, 7.27], [10.282, 9.322, 8.076], [7.023, 5.442, 12.246], [3.413, -0.038, 12.881], [3.871, 9.848, 6.584], [0.519, 1.179, 13.872], [7.702, 5.45, 6.536], [3.962, 0.186, 9.513], [4.445, 6.803, 11.064], [0.918, 6.747, 10.071], [0.244, 3.712, 12.345], [5.603, 5.378, 12.992], [9.425, 1.29, 14.152], [6.388, 6.367, 6.337], [1.3, 0.823, 15.238], [8.786, 3.986, 8.929], [4.925, 8.612, 6.414], [10.219, 4.568, 9.218], [4.45, 1.598, 8.906], [5.206, 7.167, 7.098], [9.807, 7.962, 11.763], [5.641, 7.363, 8.662], [8.546, 9.056, 5.496], [4.281, 6.227, 12.58], [4.771, 2.083, 7.393], [7.656, 3.997, 5.802], [1.084, 5.179, 9.796], [1.164, 9.407, 5.658], [3.706, 4.853, 7.993], [9.131, 0.048, 5.9], [4.817, 4.942, 9.18], [3.899, 6.18, 7.057], [7.826, 3.422, 10.042], [9.299, 10.493, 7.529], [8.066, 2.749, 11.46], [7.385, 9.059, 11.456], [3.085, 5.188, 12.777], [9.624, 7.906, 7.616], [0.53, 8.155, 10.751], [4.238, 7.368, 13.731], [8.381, 8.204, 12.456], [5.256, 10.258, 10.48], [0.422, 7.996, 5.25], [2.65, 0.359, 10.439], [6.793, 5.83, 10.672], [5.455, 6.272, 9.874], [3.931, 3.467, 7.161], [6.352, 2.299, 7.26], [4.395, 0.877, 6.35], [0.125, 0.099, 5.193], [2.744, 9.601, 5.4], [7.565, 3.916, 12.479], [2.223, 10.211, 11.888], [9.46, 7.758, 5.98], [1.839, 8.661, 11.547], [7.792, 2.586, 6.607], [8.871, 6.288, 5.76], [9.67, 2.704, 11.702], [7.419, 1.278, 11.363], [10.294, 4.772, 13.487], [8.246, 1.367, 5.617], [6.479, 10.42, 11.546], [8.867, 2.793, 7.818], [0.835, 0.301, 12.549], [2.251, 5.004, 8.692], [7.91, 5.144, 8.142], [3.541, 7.428, 15.2], [3.472, 9.816, 8.172], [0.059, 9.266, 9.655], [1.75, 5.549, 17.323], [1.167, 2.709, 13.33], [1.359, 9.195, 22.904], [8.933, 3.474, 16.846], [2.522, 6.115, 15.322], [6.107, 0.874, 18.144], [6.085, 3.707, 17.715], [6.601, 5.697, 22.906], [5.37, 5.992, 18.774], [10.139, 6.089, 17.09], [1.673, 7.445, 21.087], [9.416, 9.2, 22.854], [9.413, 5.704, 22.861], [6.677, 1.84, 15.325], [2.921, 9.317, 19.249], [5.454, 0.448, 22.475], [4.203, 3.955, 20.894], [8.045, 5.701, 21.384], [5.302, 8.998, 18.59], [3.956, 7.472, 18.67], [4.203, 0.448, 20.889], [6.929, 3.95, 21.091], [2.451, 4.157, 14.324], [6.928, 0.449, 21.09], [2.211, 7.449, 17.602], [4.159, 5.707, 22.852], [8.444, 5.611, 19.233], [0.873, 4.01, 18.453], [5.457, 3.949, 22.478], [4.274, 0.361, 18.801], [6.927, 7.449, 21.093], [4.439, 4.186, 18.819], [1.676, 0.448, 21.086], [9.456, 0.449, 20.9], [9.415, 2.199, 22.855], [6.602, 9.199, 22.906], [1.674, 3.951, 21.081], [2.791, 9.197, 21.37], [4.16, 9.2, 22.844], [9.54, 0.28, 18.749], [7.697, 0.222, 14.5], [0.211, 0.447, 22.481], [9.455, 3.951, 20.901], [5.453, 7.448, 22.479], [0.703, 0.968, 18.133], [0.211, 3.948, 22.482], [7.873, 6.696, 12.794], [0.209, 7.446, 22.485], [7.788, 5.294, 15.154], [1.358, 5.694, 22.905], [8.121, 9.205, 19.266], [1.358, 2.201, 22.898], [1.053, 4.094, 15.825], [3.424, 2.258, 19.149], [7.253, 2.215, 17.108], [2.794, 5.699, 21.373], [8.043, 9.199, 21.383], [4.161, 2.2, 22.843], [9.492, 3.957, 18.759], [6.602, 2.199, 22.902], [2.884, 5.665, 19.265], [10.372, 8.939, 18.216], [8.046, 2.199, 21.381], [9.141, 7.434, 18.566], [2.792, 2.2, 21.368], [3.453, 0.495, 17.016], [8.507, 2.176, 19.145], [9.456, 7.446, 20.9], [3.484, 2.69, 14.954], [9.582, 4.86, 15.432], [6.852, 9.452, 17.465], [4.203, 7.447, 20.891], [6.172, 0.142, 13.142], [1.624, 9.573, 16.937], [2.078, 2.355, 17.019], [4.308, 0.454, 14.737], [6.33, 5.827, 16.656], [7.681, 7.591, 17.259], [6.272, 9.712, 15.639], [8.518, 9.034, 13.831], [8.42, 0.337, 16.999], [3.39, 4.317, 17.159]]}, "notes_on_the_results": {"known_limit": "Where our DFT code holds a lanthanide's 4f shell in the core, it uses pslibrary's PAW files with an added f projector. That projector was set by agreement with VASP, so a repeat in VASP isn't wholly independent. "}, "run_times": ["melt and quench of 2 cells with the learned potential PET-MAD, 64 runs (154 atoms): 2,962 to 6,970 s each on 4 vCPUs (AMD EPYC).", "r²SCAN relaxation in our DFT code, 128 runs (154 atoms): 125 to 928 s each on 16 vCPUs (AMD EPYC, Intel Xeon).", "HSE06 single point in our DFT code, 4 runs (154 atoms): 391 to 704 s each on 16 vCPUs (AMD EPYC, Intel Xeon)."]}